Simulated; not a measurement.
{"formula": "Na2Zn3(SeO3)4·2H2O", "space_group": "C2/c", "property": "spin–orbit splittings at the band edges", "method": {"name": "r²SCAN with spin–orbit coupling", "program": "dft", "known_error": "In our tests on 11 semiconductors with no atom heavier than tellurium, r²SCAN's split-off energies were typically 5% under the measured ones (in Carrier and Wei, arXiv:cond-mat/0403409), while its gaps are usually too narrow, and its spin splittings have had only one test against measurement (Sakano et al., arXiv:1205.3005)."}, "notes": ["The bands, and so the gap, were made self-consistent with spin–orbit coupling, with no atom moved.", "The crystal has an inversion, which with time reversal keeps every level twofold, so no band's spins are split.", "Coordinates of k are in the reciprocal axes of the conventional cell.", "The remaining notes are on the crystal's structure and ground state.", "The gap in r²SCAN+rVV10 is typically 20 to 30% too narrow, by our tests."], "values": {"r²SCAN_gap_without_the_coupling_eV": 4.46, "r²SCAN_gap_with_the_coupling_eV": 4.45, "valence_top_at": "zone-boundary point k = (0.5, 0.5, −0.5)", "conduction_bottom_at": "near k = (0.99, 0.07, 0)", "valence_spin_splitting_meV": 0, "valence_spin_splitting_coefficient_α_eV_Å": 0, "conduction_spin_splitting_meV": 0, "conduction_spin_splitting_coefficient_α_eV_Å": 0}, "structure": {"cell": {"a": 14.534, "b": 6.475, "c": 14.815, "beta": 102.2}, "sites": [["Na", "8f", 0.1165, 0.1516, 0.4764], ["Zn", "4e", 0, 0.1553, 0.25], ["Zn", "8f", 0.0126, 0.342, 0.8806], ["H", "8f", 0.2015, 0.5007, 0.8827], ["H", "8f", 0.2307, 0.2715, 0.3824], ["Se", "8f", 0.1108, 0.3158, 0.0993], ["Se", "8f", 0.1561, 0.1363, 0.7604], ["O", "8f", 0.0085, 0.3436, 0.1438], ["O", "8f", 0.0581, 0.0913, 0.6746], ["O", "8f", 0.0689, 0.1976, -0.0029], ["O", "8f", 0.1141, 0.4329, 0.5735], ["O", "8f", 0.1195, 0.3419, 0.8151], ["O", "8f", 0.1384, 0.074, 0.3228], ["O", "8f", 0.2565, 0.1029, 0.5812]], "relaxed_in": "r²SCAN+rVV10", "starting_structure": "a calculated one from the Materials Project"}, "ground_state": {"method": "r²SCAN+rVV10", "program": "dft", "energy_above_hull_meV_per_atom": 7, "magnetic_order": "none"}, "notes_on_the_results": {"notes": ["Without the coupling, neither edge is a threefold level that lies clear of the other bands, so no split-off energy is given."]}, "run_times": {"this_property": ["r²SCAN single point, 2 runs (54 atoms): 15 s (15 k-points) and 18 s (72 k-points) on 16 vCPUs (AMD EPYC).", "r²SCAN single point with band energies, 3 runs (54 atoms, 15 k-points): from 21 s (bands at 17 k-points) to 29 s (bands at 52 k-points) on 16 vCPUs (AMD EPYC), summing to 73 s.", "r²SCAN+SOC single point with band energies (54 atoms, 15 k-points, with a search for the band edges over many further k-points): 41 s on 16 vCPUs (AMD EPYC).", "Together these used 39 vCPU-minutes."]}}